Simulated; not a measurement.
{"formula": "Ca3Ga2N4", "space_group": "C2/c", "property": "self-trapping of a carrier as a small polaron", "of": {"carrier": "electron"}, "method": {"name": "r²SCAN supercell at one k-point, searched from several distortions in PBEsol, with the carrier's self-interaction avoided by taking its energy from an orbital of the distorted, neutral cell and its forces from a run with a twentieth of it, and corrected for the cell's size", "program": "VASP 6.6.1, with our DFT code for the permittivities, and pydefect 0.10.1 for the correction", "known_error": "In 34 cases in oxides and halides, of which only three were free holes, it agreed with measurement on whether a carrier traps itself."}, "notes": ["A starting distortion around a single atom was calculated for Ca, and for no other element.", "Only a few of the crystal's bonds and sites were distorted, so a trap elsewhere isn't ruled out.", "The remaining notes are on the crystal's structure and ground state.", "The gap in r²SCAN is typically 20 to 30% too narrow, by our tests."], "values": {"trapping_energy_eV": 0.0}, "structure": {"cell": {"a": 10.628, "b": 8.321, "c": 5.553, "beta": 91.19}, "sites": [["Ca", "4e", 0, 0.1016, 0.25], ["Ca", "8f", 0.1163, 0.3647, 0.5449], ["Ga", "8f", 0.203, 0.1192, 0.9054], ["N", "8f", 0.1178, 0.325, 0.0185], ["N", "8f", 0.158, 0.0812, 0.568]], "relaxed_in": "r²SCAN", "starting_structure": "a measured one from the Crystallography Open Database"}, "ground_state": {"method": "r²SCAN", "program": "our DFT code", "energy_above_hull_meV_per_atom": 0, "magnetic_order": "none"}, "notes_on_the_results": {"notes": ["The supercell has 72 atoms, and its images lie 10.0 Å apart. In that cell, at one mean-value k-point, away from Γ, VASP relaxed three starting distortions with PBEsol, in which none bound the electron, and then the likeliest of them with r²SCAN. In r²SCAN, at that k-point, the undistorted cell's lowest empty orbital is 73% on Ca, 14% on N and 13% on Ga, counting only what lies within spheres about the atoms, which would miss much of it if it is s-like.", "No self-trapped electron was found. Held on and around one Ca (one with 6 N neighbours), it costs 0.41 eV more than a free electron at the conduction-band bottom, and is on the verge of spreading out. So the trapping energy is given as 0. A large polaron, wider than the cell, isn't ruled out."]}, "run_times": {"this_property": ["Our DFT code, r²SCAN single point (18 atoms, 36 k-points): 9 s on 4 vCPUs (AMD EPYC).", "Our DFT code, r²SCAN DFPT Γ-point phonons, permittivity and Born charges with their ground state (18 atoms, 72 k-points, further k-points of its own for the field's response): 47 s on 16 vCPUs (AMD EPYC).", "pydefect, finite-size charge corrections: 3 s on 4 vCPUs (Intel Xeon)."]}}